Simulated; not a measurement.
{"formula": "Hf2TeS6", "space_group": "C2/m", "property": "point defect", "of": {"defect": "interstitial H"}, "method": {"name": "HSE06 supercell at one k-point, with the atoms held where r²SCAN+rVV10 left them after a search in PBEsol, and corrected for its size", "program": "VASP 6.6.1, with our DFT code for the band gap and the permittivities, and pydefect 0.10.1 for the correction"}, "notes": ["Charges from +1 to −1 were calculated, in a supercell of 54 atoms whose images lie 11.0 Å apart. There, at one mean-value k-point, away from Γ, VASP relaxed eleven defect structures with PBEsol, and then, with r²SCAN+rVV10, the best at each charge that the defect held. A relaxation stops, often at its first step in the second functional, once it is predicted to gain under 4 meV more in the first or 8 meV in the second, and that gain is counted. One that runs out of steps may have up to 50 meV left. The size correction (after Kumagai and Oba) uses a static permittivity of 5 to 137 by axis.", "VASP then ran HSE06 on three of the defect's structures and on the perfect cell, with the atoms held. Those are the states that were stable in r²SCAN or might become so, and the hybrid hasn't tested any other charge. The valence-band top is the perfect cell's highest level, moved by r²SCAN's step from its k-point to the true top, and the gap of 1.8 eV is HSE06's by our DFT code. These values leave out spin–orbit coupling, which hardly changes the ground state's gap.", "Only its likeliest places were calculated, so a lower one may have been missed. Only the nearest neighbours are listed, so longer bonds may be left out.", "The remaining notes are on the crystal's structure and ground state.", "The gap in r²SCAN+rVV10 is typically 20 to 30% too narrow, by our tests."], "values": {"host_band_gap_eV": 1.75, "stable_charges": [1, -1], "transition_levels": [{"charges": "+1/-1", "above_valence_band_eV": 1.42, "below_conduction_band_eV": 0.33}]}, "structure": {"cell": {"a": 16.123, "b": 3.676, "c": 7.354, "beta": 102.36}, "sites": [["Hf", "4i", 0.3307, 0, 0.6625], ["Te", "2a", 0, 0, 0], ["S", "4i", 0.1673, 0, 0.0951], ["S", "4i", 0.1698, 0, 0.5785], ["S", "4i", 0.4932, 0, 0.7389]], "relaxed_in": "r²SCAN+rVV10", "starting_structure": "a calculated one from the Alexandria database"}, "ground_state": {"method": "r²SCAN+rVV10", "program": "our DFT code", "energy_above_hull_meV_per_atom": 71, "magnetic_order": "none"}, "notes_on_the_results": {"notes": ["As the Fermi level rises through the gap, the defect's charge goes from +1 to −1. (+1/−1) lies 1.42 eV above the valence-band top and 0.33 eV below the conduction-band bottom. It takes more than one electron at once (negative U), and there the charge 0 lies 0.33 eV higher by a hydrogen-like estimate.", "Counting from the valence-band top, the study from r²SCAN+rVV10's energies, in the same gap, has (+1/−1) at 1.30 eV.", "At a charge of +1, it has 1 S at 1.37 Å. At a charge of −1, it has 1 S at 1.34 Å, and one S atom has moved 0.7 Å towards it."], "on_the_method": {"known_error": "This sort of defect wasn't checked systematically, but donors' levels deeper than 0.1 eV were 0.3 eV from measured ones on average, and anion vacancies' 0.5 eV."}}, "run_times": {"this_property": ["Our DFT code, r²SCAN single point, 2 runs (9 atoms): 9 s (36 k-points) and 13 s (200 k-points) on 4 vCPUs (AMD EPYC).", "Our DFT code, r²SCAN single point with band energies, 3 runs (9 atoms, 36 k-points): from 11 s (bands at 25 k-points) to 22 s (bands at 110 k-points) on 4 vCPUs (AMD EPYC), summing to 48 s.", "Our DFT code, HSE06 single point with band energies (9 atoms, 80 k-points, bands at 4 k-points): 97 s on 16 vCPUs (AMD EPYC).", "Our DFT code, r²SCAN single point with band energies (9 atoms, 96 k-points, bands at 4 k-points): 18 s on 4 vCPUs (Intel Xeon).", "Our DFT code, r²SCAN DFPT Γ-point phonons, permittivity and Born charges with their ground state (9 atoms, 80 k-points, further k-points of its own for the field's response): 38 s on 16 vCPUs (AMD EPYC).", "Our DFT code, r²SCAN DFPT Γ-point phonons with their ground state (9 atoms, 288 k-points): 74 s on 16 vCPUs (Intel Xeon).", "pydefect, finite-size charge corrections, 15 runs: 3 to 4 s each on 4 vCPUs (AMD EPYC), summing to 49 s.", "Its runs, timed or not, include those on the perfect crystal, and the semilocal search for the defect's structures."]}}